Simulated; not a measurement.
{"formula": "LaSbO4", "space_group": "P2_1/c", "property": "point defect", "of": {"defect": "interstitial Sb"}, "method": {"name": "r²SCAN supercell at one k-point, searched from several starting structures in PBEsol, corrected for its size, and set against HSE06's band edges", "program": "VASP 6.6.1, with our DFT code for the band edges and the permittivity, and pydefect 0.10.1 for the correction", "known_error": "This sort of defect wasn't checked systematically, but donors' levels deeper than 0.1 eV were 0.4 eV from measured ones on average, and anion vacancies' 0.6 eV; formation energies were 0.5 eV off for Schottky and Frenkel pairs, nearly all in halides, and a like calculation of neutral oxygen vacancies was 0.8 eV off."}, "notes": ["Charges from +5 to +1 were calculated, in a supercell of 96 atoms whose images lie 10.8 Å apart. There, at one mean-value k-point, away from Γ, VASP relaxed 19 defect structures with PBEsol, and then, with r²SCAN, the best at each charge that the defect held. A relaxation stops, often at its first step in the second functional, once it is predicted to gain under 4 meV more in the first or 8 meV in the second, and that gain is counted. One that runs out of steps may have up to 50 meV left. The size correction (after Kumagai and Oba) uses a static permittivity of 12.4 to 18.3 by axis.", "The remaining notes are on the crystal's structure and ground state.", "The gap in r²SCAN is typically 20 to 30% too narrow, by our tests."], "caution": "Some of these results are doubtful; see the notes after them.", "structure": {"cell": {"a": 5.421, "b": 5.095, "c": 13.672, "beta": 109.52}, "sites": [["La", "4e", 0.1553, 0.1994, 0.1638], ["Sb", "4e", 0.4189, 0.2485, 0.4306], ["O", "4e", 0.0877, 0.1244, 0.333], ["O", "4e", 0.2563, 0.5638, 0.4722], ["O", "4e", 0.3632, 0.0714, 0.5552], ["O", "4e", 0.4948, 0.1045, 0.8136]], "relaxed_in": "r²SCAN", "starting_structure": "a calculated one from the Materials Project"}, "values": {"host_band_gap_eV": 4.96, "stable_charges": [5, 3, 2, 1, 0], "further_charges_may_be_stable": true, "transition_levels": [{"charges": "+5/+3", "above_valence_band_eV": 1.79, "below_conduction_band_eV": 3.17}, {"charges": "+3/+2", "above_valence_band_eV": 3.63, "below_conduction_band_eV": 1.33}, {"charges": "+2/+1", "above_valence_band_eV": 3.66, "below_conduction_band_eV": 1.3}, {"charges": "+1/0", "above_valence_band_eV": null, "below_conduction_band_eV": null}], "formation_energy_with_fermi_level_at_valence_band_top_eV": {"+5": -8.81, "+4": -6.59, "+3": -5.23, "+2": -1.6, "+1": 2.06, "0": null}, "formation_energy_with_fermi_level_in_mid_gap_eV": 2.21, "growth_for_these_energies": {"favours_the_defect": "most", "chemical_potentials_from_elements_at_0_K_eV": {"Sb": -0.45}, "in_equilibrium_with": ["solid La₃Sb₅O₁₂ from the Materials Project"]}, "opposite_growth": {"chemical_potentials_from_elements_at_0_K_eV": {"Sb": -3.1}, "in_equilibrium_with": ["O₂ gas at 1000 K and 1 bar", "solid La₃SbO₇ from the Materials Project"], "adds_to_formation_energy_eV": 2.66}, "unpaired_electrons": {"+5": 0, "+3": 0, "+2": 1, "+1": 0}, "capture_of_a_carrier": {"charge_before": 5, "captures": "electron", "zero_phonon_line_eV": 2.74, "relaxation_energy_eV": 1.19, "mean_phonon_energy_meV": 45, "huang_rhys_factor": 26.5, "classical_barrier_to_nonradiative_capture_eV": 0.51, "emission_peak_if_radiative_eV": 1.55, "emission_width_at_300_K_eV": 0.65}}, "ground_state": {"method": "r²SCAN", "program": "our DFT code", "energy_above_hull_meV_per_atom": 0, "magnetic_order": "none"}, "notes_on_the_results": {"notes": ["Aligned by the mean electrostatic potential, HSE06's valence-band top lies 0.78 eV below r²SCAN's, and its conduction-band bottom 0.34 eV above r²SCAN's, whose gap is 3.84 eV with the supercell's settings. These values leave out spin–orbit coupling, which hardly changes the ground state's gap. Unless it is said below, a deep level stays put while those edges move, so its depth changes by that edge's shift.", "The level (+5/+3) takes more than one electron at once (negative U), and there the charge +4 lies 0.43 eV higher. The level (+1/0) isn't settled: at a charge of 0, its electron might trap itself in so polar a crystal, and no distortion that would trap it was calculated. It isn't known whether the defect can turn negative.", "At a charge of +3, it has 3 O at 1.96 to 2.10 Å. At a charge of +2, with one unpaired electron and 54% of the atoms' spin on one Sb and one La, it has 3 O at 2.08 to 2.13 Å. At a charge of +1, it has 3 O at 1.88 to 2.14 Å. At a charge of +5, it has 6 O at 1.95 to 2.14 Å.", "From its element at 0 K, whatever else that would form, it costs 0.45 eV less.", "At a charge of +5 the defect can capture an electron from the conduction-band bottom, which frees 2.74 eV. The atoms then move, by 3.8 amu^½ Å in mass-weighted distance, and give 1.19 eV to phonons, so the emission peaks at 1.55 eV. Of that relaxation, 0.31 eV is the correction for the cell's size, mostly for the ions' polarisation beyond it. The motion and its forces are only those within the cell. By the forces that set off that motion, the phonons' mean energy is 45 meV, and so the Huang–Rhys factor is 27. That makes the band 0.54 eV wide at half its height in the cold, and 0.65 eV at 300 K. The two states' parabolas cross 0.51 eV up, which is the classical barrier to capture without light. Any error in HSE06's gap passes into these energies. This capture is at the level (+5/+4), 2.22 eV above the valence-band top and 2.74 eV below the conduction-band bottom. That isn't among the levels above, since the state at a charge of +4 misses being stable by 0.43 eV where it comes nearest. In that state, with one unpaired electron and 73% of the atoms' spin on one Sb and three O, it has 5 O at 1.95 to 2.26 Å. Stiff modes rule the phonons' mean energy, so the Huang–Rhys factor is a lower bound. The electron is taken from its band's edge, though by this method it first traps itself in this crystal, by 0.42 eV, which would lower the zero-phonon line by as much. In our tests in GaN, this method's emission peaks were 0.15 to 0.9 eV too low.", "At a charge of +5 the correction for the cell's size is 3.7 eV. It takes the charge as a point, and hasn't been tested here at so high a charge, so what rests on that state is less sure than usual.", "These further numbers aren't settled. With a calculated band mass of 0.54 free-electron masses, a hydrogen-like model would bind the electron at a charge of 0 by roughly 0.033 eV.", "These numbers aren't settled, and are only for information. With the Fermi level at the valence-band top, the formation energy came out at 6.99 eV or less at a charge of 0. A bound isn't a run's energy, but that of the next charge with a weakly bound carrier added.", "O₂ is taken as no richer than at 1000 K and 1 bar, and all else is at 0 K. With the Fermi level less than 1.76 eV above the valence-band top its energy is below zero, so it would form until it had pushed the Fermi level back.", "The size correction reaches 3.7 eV, so the energy at a charge of +5, +4 and +3 is less sure. The charge +2 is stable by only 0.01 eV, which is within this method's error, so it may not be stable at all. Each charge's spin was chosen at a k-point that splits degenerate levels, and in PBEsol unless another came close there, so a higher one may be the true one. Only its likeliest places were calculated, so a lower one may have been missed. Only the nearest neighbours are listed, so longer bonds may be left out. HSE06 often makes so wide a gap too narrow, by a few tenths of an eV or, in the widest, by over 2 eV, so levels may lie further from one edge or both than is given, and one just inside the true gap may be missed. The edges' error also passes into the formation energies of charged states, and of those with a shallow or localised carrier.", "The remaining notes are on the crystal's structure and ground state.", "Only estimates put some other structures of this formula higher, so one may still be lower. They rest partly on a stored DFT result in ABINIT's r²SCAN, shifted by a fit to the scale of our DFT code's r²SCAN, and partly on a structure that a learned potential relaxed, and DFT didn't."]}, "run_times": {"this_property": ["Our DFT code, r²SCAN single point (24 atoms, 32 k-points): 17 s on 4 vCPUs (AMD EPYC).", "Our DFT code, HSE06 single point (24 atoms, 18 k-points): 1.7 min on 16 vCPUs (AMD EPYC).", "Our DFT code, r²SCAN single point with band energies (24 atoms, 60 k-points, bands at 4 k-points): 11 s on 16 vCPUs (AMD EPYC).", "Our DFT code, r²SCAN DFPT Γ-point phonons, permittivity and Born charges with their ground state (24 atoms, 32 k-points, further k-points of its own for the field's response): 80 s on 16 vCPUs (AMD EPYC).", "pydefect, finite-size charge corrections, 26 runs: 2 to 3 s each on 4 vCPUs, summing to 62 s.", "Its runs, timed or not, include those on the perfect crystal, and any on an element, but not those behind its hull of competing phases."]}}